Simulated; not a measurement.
{"formula": "K3IBrCl", "space_group": "P2_1/m", "property": "effective masses", "method": {"name": "r²SCAN+rVV10 without spin–orbit coupling or phonons, as the bare bands' conductivity masses, averaged over each edge's carriers at 300 K", "program": "The DFT code and BoltzTraP2 26.3.1", "known_error": "In our tests against HSE06 with spin–orbit coupling, r²SCAN's mean masses were 8% off for the electrons of 12 semiconductors and 13% off for the holes of nine, which were mostly too light."}, "notes": ["A carrier's mass is the harmonic mean over directions.", "The distance to the next band is the least at one k-point, among the states within 0.1 eV of the edge.", "Spin–orbit coupling on its heavy atoms can change the masses markedly.", "Values are capped at 50 mₑ. A heavier mass is only rough, and the interpolation's noise can make it far too light.", "The remaining notes are on the crystal's structure and ground state.", "The gap of a halide in r²SCAN+rVV10 is typically 25 to 35% too narrow, by our tests.", "With spin–orbit coupling a gap in r²SCAN+rVV10 is usually too narrow, so it needn't be nearer the real one than the gap without."], "structure": {"cell": {"a": 8.033, "b": 4.616, "c": 12.138, "beta": 102.35}, "sites": [["K", "2e", 0.043, 0.25, 0.1621], ["K", "2e", 0.2335, 0.25, 0.5077], ["K", "2e", 0.5618, 0.25, 0.1654], ["I", "2e", 0.6493, 0.25, 0.6908], ["Br", "2e", 0.2358, 0.25, 0.9516], ["Cl", "2e", 0.87, 0.25, 0.3597]], "relaxed_in": "r²SCAN+rVV10", "starting_structure": "a calculated one from the Alexandria database"}, "values": {"electron_mass_mₑ": 0.4, "electron_masses_by_direction_mₑ": {"at 17° from the normal to the bc plane": 0.39, "along b": 0.41, "at 17° from c": 0.42}, "electron_density_of_states_mass_mₑ": 0.4, "effective_density_of_conduction_states_at_300_K_per_cm3": 6.3e+18, "conduction_bottom_at": "Γ", "distance_to_the_next_conduction_band_eV": 1.15, "hole_mass_mₑ": 1.7, "hole_masses_by_direction_mₑ": {"along b": 0.59, "along a": 31, "normal to the ab plane": "over 50"}, "hole_density_of_states_mass_mₑ": 3.8, "effective_density_of_valence_states_at_300_K_per_cm3": 1.8e+20, "valence_top_at": "Γ", "distance_to_the_next_valence_band_eV": 0.03}, "ground_state": {"method": "r²SCAN+rVV10", "program": "dft", "energy_above_hull_meV_per_atom": 31, "magnetic_order": "none"}, "notes_on_the_results": {"notes": ["Holes, whose edge lies at Γ: 0.59 mₑ along b, 31.4 along a and 61 normal to the ab plane, with a harmonic mean of 1.73. Their density-of-states mass, with all bands and valleys, is 3.77 mₑ. At the edge's own wavevector, the next band lies 0.08 eV lower. Among the states within 0.1 eV of the edge, that vertical distance falls to about 0.03 eV."]}, "run_times": {"this_property": ["r²SCAN+rVV10 single point with band energies, 6 runs (12 atoms, 24 k-points): from 7 s (bands at 35 k-points) to 25 s (bands at 320 k-points) on 16 vCPUs (Intel Xeon), summing to 87 s.", "BoltzTraP2, band interpolation and Boltzmann transport (12 atoms, 6 bands, 412 irreducible k-points): 12 s on 4 vCPUs (AMD EPYC).", "Together these used 24 vCPU-minutes."]}}